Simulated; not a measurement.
{"material": "amorphous SiO₂/largely crystalline HfO₂ with an oxide layer of 50% Ce and 50% Li", "family": "dipole layers between amorphous silica and largely crystalline hafnia", "design": {"dopant": "Li", "codopant": "Ce", "share": 50}, "added_cations_1e14_per_cm2": {"Ce": 3.63, "Li": 3.63}, "method": "Learned potentials made this structure. NEP89 quenched the two films, and PET-MAD relaxed them, and then, with every mass set to 25 u, melted the middle of the stack at 5000 K, held it at 3200 K for 4.5 ps, cooled it to 1400 K in 9 ps and then to 100 K, and relaxed it. r²SCAN at 500 eV (PAW, Γ point, dipole correction) then relaxed it for up to 12 steps, towards 0.12 eV/Å. Atoms tagged 0 stayed where the potentials put them, and those tagged 2 moved as one body. The undoped stacks' and crystalline oxides' values were calculated beforehand in the DFT code, with the same PAW files. A threshold shift is the vacuum step of a blank, which is the same stack with a layer of HfO₂, less this stack's.", "check_against_measurements": "This method missed its check: for six elements, differences between mean shifts were 0.32 V off, where 0.25 was allowed and predicting no change gives 0.44. That supports a large change's direction, and not its size. The other quantities are unchecked. No measured shift was compared for Ce. No measured shift was compared for Li.", "limits": "There is no silicon channel, gate metal or fixed charge, and the layer was put at the interface by hand. The potentials have no explicit long-range electrostatics. PET-MAD's energies favour large dipoles more than r²SCAN's do, so it probably exaggerates differences between layers. The slab's free faces can set its gap. The melt's height is fixed by an assumed volume for each oxide, which the added thickness mostly repeats.", "note": "This is one small glass. Its step scatters from glass to glass by 0.6 to 1.2 V, depending on the layer, so only the mean of many is a prediction. A state's shares are as the DFT code divides it among the atoms, and another division would give other shares.", "zero_of_the_shifts": "The blank only adds HfO₂ to HfO₂, which should shift nothing, yet its vacuum step lies 0.26 ± 0.05 V from that of the stack with no layer, for an unknown cause. So the zero of these shifts is unsure by about that much, and those from the blank were mostly more negative than the measured ones.", "threshold_shift_of_all_cells_V": {"mean": -0.729, "standard_error": 0.064, "cells": 121, "mean_from_the_stack_with_no_layer": -0.467}, "r2SCAN": {"vacuum_step_hafnia_less_silica_eV": 0.623, "slab_gap_eV": 1.05, "highest_filled_state_shares": {"O": 0.96, "Si": 0.0, "Hf": 0.04, "Li": 0.0, "Ce": 0.0}, "lowest_empty_state_shares": {"O": 0.03, "Si": 0.0, "Hf": 0.0, "Li": 0.0, "Ce": 0.97}, "threshold_shift_V": -2.208, "largest_force_left_eV_per_angstrom": 0.103, "dopants": {"Ce": {"effective_coordination_number": 4.37, "oxygen_bond_angstrom": 2.181, "share_of_its_oxygens_on_Si": 0.41, "share_of_its_oxygens_on_Hf": 0.65}, "Li": {"effective_coordination_number": 3.37, "oxygen_bond_angstrom": 1.968, "share_of_its_oxygens_on_Si": 0.57, "share_of_its_oxygens_on_Hf": 0.57}}, "Si_O_Si_bridges": 42, "oxygens_on_one_Si": 13, "O_O_bonds": 0}, "structure_from_the_learned_potentials": {"cell_angstrom": [10.5, 10.5, 28.0], "elements": "O O Si O O O O Si O O O Si O O O Si O Si Si O O O O O O O Si O Si Si O O O Si O O Si O Si O Si O O O O Si O O Si O Si O O O O Si O O Si O O Si Si O O Si Si O Si Si O O O Hf O Hf O Hf Hf Hf Hf Hf O O O O O Hf O O O O O O O Hf O Hf O Hf O Hf O O Hf O Hf O Hf O O O Hf O O O O Hf O O O O O Hf O Hf Hf O O O Hf O Hf O O O O Hf O Hf O O O O Li O O Ce O O O O Li O Ce Li O O Ce O Li Ce", "tags": "011101100111100111110100110110010101000001100110000011000111101100001101111222121222221211121211222122211122121111222122121211211211111122222121111111111111111111", "positions_angstrom": [[8.967, 6.445, 8.068], [8.618, 0.497, 14.371], [0.622, 2.159, 10.88], [5.175, 6.816, 9.58], [9.405, 0.626, 7.954], [9.834, 2.883, 11.508], [9.119, 4.92, 10.127], [9.169, 3.607, 6.199], [5.308, 5.463, 5.24], [6.197, 4.898, 14.295], [0.182, 0.42, 12.913], [7.808, 8.966, 11.198], [3.854, 7.885, 11.553], [7.286, 8.563, 7.832], [1.901, 3.538, 7.481], [1.937, 0.532, 13.016], [10.122, 10.266, 16.982], [1.993, 4.323, 8.861], [9.579, 10.376, 9.346], [2.798, 9.494, 9.655], [4.008, 9.13, 7.321], [3.591, 4.732, 9.112], [6.119, 5.39, 7.673], [0.86, 5.498, 8.741], [8.174, 10.282, 10.261], [0.524, 7.124, 18.652], [3.455, 10.267, 8.316], [9.858, 5.337, 12.606], [2.473, 8.641, 11.02], [6.698, 5.622, 6.121], [3.082, 10.198, 5.159], [1.272, 7.589, 11.012], [2.336, 0.606, 7.492], [9.603, 9.982, 13.623], [7.866, 4.524, 5.774], [0.173, 0.778, 10.12], [9.377, 0.523, 6.327], [7.292, 7.122, 5.765], [1.704, 3.716, 5.878], [3.676, 7.601, 5.025], [1.979, 0.696, 5.897], [6.184, 8.85, 11.392], [6.005, 0.67, 14.48], [3.804, 6.419, 7.205], [4.608, 0.813, 8.839], [6.138, 4.796, 12.675], [7.671, 2.277, 15.909], [8.884, 2.026, 5.875], [8.414, 7.812, 8.742], [9.402, 3.874, 7.784], [4.685, 5.792, 8.396], [0.396, 0.261, 5.75], [1.528, 3.234, 9.98], [2.322, 6.328, 13.588], [2.661, 4.949, 5.315], [9.754, 5.168, 8.689], [0.123, 4.007, 5.517], [2.072, 6.836, 16.724], [5.817, 5.692, 15.669], [5.942, 6.345, 12.122], [7.998, 7.613, 10.297], [7.172, 8.71, 6.198], [9.081, 4.337, 11.638], [2.158, 9.538, 12.347], [8.358, 9.813, 5.829], [4.127, 9.036, 5.704], [3.829, 6.07, 5.622], [2.122, 2.226, 5.322], [5.315, 7.41, 11.096], [7.339, 0.785, 15.384], [5.762, 9.239, 5.532], [9.74, 8.814, 8.912], [1.944, 0.734, 14.65], [7.818, 3.204, 17.695], [1.849, 1.793, 11.885], [3.846, 9.416, 21.44], [0.345, 5.534, 22.92], [2.093, 1.579, 22.544], [3.721, 8.119, 16.826], [7.342, 4.172, 21.45], [5.587, 5.588, 18.907], [2.095, 6.831, 22.548], [9.084, 5.582, 20.968], [7.346, 7.98, 22.975], [9.082, 0.331, 20.957], [0.344, 7.977, 22.971], [3.809, 9.539, 19.379], [0.344, 4.168, 21.446], [7.44, 9.538, 19.202], [5.894, 1.267, 11.266], [3.847, 1.523, 19.197], [5.597, 8.301, 21.159], [2.107, 9.274, 17.304], [2.093, 5.581, 20.965], [2.197, 4.364, 17.384], [0.43, 8.157, 16.614], [7.342, 2.727, 22.973], [7.344, 9.418, 21.44], [9.091, 3.055, 21.156], [9.298, 6.009, 18.848], [9.093, 8.301, 21.156], [0.343, 9.417, 21.442], [7.338, 0.285, 22.914], [1.905, 1.642, 17.527], [7.239, 8.309, 17.394], [0.305, 10.002, 19.402], [9.09, 1.581, 22.542], [5.592, 3.055, 21.159], [2.196, 0.136, 18.868], [5.595, 5.584, 20.967], [9.532, 2.155, 18.006], [4.832, 1.172, 16.972], [3.563, 2.816, 17.654], [3.548, 2.916, 15.571], [3.846, 0.282, 22.913], [2.096, 3.052, 21.154], [0.344, 2.725, 22.966], [9.021, 0.336, 18.718], [5.591, 0.332, 20.955], [3.844, 7.976, 22.971], [5.374, 8.998, 17.558], [2.094, 8.302, 21.156], [7.504, 10.196, 16.576], [5.596, 6.831, 22.553], [7.131, 1.548, 18.732], [4.03, 0.843, 15.104], [5.592, 1.578, 22.543], [4.908, 3.922, 12.124], [3.953, 4.267, 19.258], [0.336, 0.284, 22.913], [5.481, 0.288, 18.747], [10.347, 8.91, 14.574], [2.053, 5.792, 18.779], [7.203, 6.834, 18.818], [4.355, 6.404, 15.55], [8.928, 4.85, 17.303], [7.341, 5.535, 22.93], [9.093, 6.832, 22.552], [3.841, 2.724, 22.973], [3.844, 4.168, 21.447], [2.091, 0.329, 20.96], [3.747, 0.88, 12.989], [3.844, 5.534, 22.922], [0.337, 4.685, 19.381], [3.743, 7.695, 13.881], [8.731, 9.021, 12.526], [0.156, 6.492, 15.183], [4.226, 2.162, 11.09], [6.889, 6.887, 15.928], [0.565, 3.421, 15.153], [9.128, 7.604, 17.243], [7.541, 4.188, 12.111], [8.875, 6.063, 15.858], [3.887, 9.263, 15.167], [0.465, 7.09, 13.082], [6.253, 0.431, 9.631], [7.229, 4.283, 19.351], [3.977, 6.763, 18.51], [2.135, 4.96, 15.302], [5.866, 4.666, 16.992], [5.571, 0.106, 12.735], [0.183, 1.651, 16.007]]}, "structure_after_r2SCAN": {"cell_angstrom": [10.5, 10.5, 28.0], "elements": "O O Si O O O O Si O O O Si O O O Si O Si Si O O O O O O O Si O Si Si O O O Si O O Si O Si O Si O O O O Si O O Si O Si O O O O Si O O Si O O Si Si O O Si Si O Si Si O O O Hf O Hf O Hf Hf Hf Hf Hf O O O O O Hf O O O O O O O Hf O Hf O Hf O Hf O O Hf O Hf O Hf O O O Hf O O O O Hf O O O O O Hf O Hf Hf O O O Hf O Hf O O O O Hf O Hf O O O O Li O O Ce O O O O Li O Ce Li O O Ce O Li Ce", "tags": "011101100111100111110100110110010101000001100110000011000111101100001101111222121222221211121211222122211122121111222122121211211211111122222121111111111111111111", "positions_angstrom": [[8.967, 6.445, 8.068], [8.557, 0.394, 14.294], [0.591, 2.143, 10.855], [5.153, 6.844, 9.548], [9.405, 0.626, 7.954], [9.78, 2.844, 11.443], [9.101, 4.915, 10.109], [9.169, 3.607, 6.199], [5.308, 5.463, 5.24], [6.092, 4.718, 14.161], [0.108, 0.404, 12.86], [7.761, 8.946, 11.159], [3.812, 7.872, 11.53], [7.286, 8.563, 7.832], [1.901, 3.538, 7.481], [1.859, 0.439, 12.932], [10.055, 10.109, 16.83], [1.989, 4.32, 8.868], [9.566, 10.363, 9.34], [2.795, 9.498, 9.636], [4.008, 9.13, 7.321], [3.587, 4.733, 9.093], [6.119, 5.39, 7.673], [0.86, 5.498, 8.741], [8.14, 10.261, 10.22], [0.433, 6.953, 18.489], [3.455, 10.267, 8.316], [9.708, 5.271, 12.612], [2.42, 8.567, 10.944], [6.698, 5.622, 6.121], [3.082, 10.198, 5.159], [1.263, 7.478, 10.861], [2.336, 0.606, 7.492], [9.565, 9.91, 13.55], [7.866, 4.524, 5.774], [0.176, 0.752, 10.095], [9.377, 0.523, 6.327], [7.292, 7.122, 5.765], [1.704, 3.716, 5.878], [3.676, 7.601, 5.025], [1.979, 0.696, 5.897], [6.147, 8.81, 11.375], [5.937, 0.444, 14.352], [3.804, 6.419, 7.205], [4.608, 0.813, 8.839], [6.052, 4.702, 12.548], [7.482, 2.157, 15.762], [8.884, 2.026, 5.875], [8.414, 7.812, 8.742], [9.402, 3.874, 7.784], [4.685, 5.792, 8.396], [0.396, 0.261, 5.75], [1.512, 3.211, 9.962], [2.255, 6.177, 13.42], [2.661, 4.949, 5.315], [9.754, 5.168, 8.689], [0.123, 4.007, 5.517], [1.994, 6.66, 16.578], [5.729, 5.528, 15.53], [5.888, 6.28, 12.064], [7.97, 7.592, 10.274], [7.172, 8.71, 6.198], [9.001, 4.283, 11.598], [1.981, 9.45, 12.235], [8.358, 9.813, 5.829], [4.127, 9.036, 5.704], [3.829, 6.07, 5.622], [2.122, 2.226, 5.322], [5.268, 7.384, 11.084], [7.25, 0.641, 15.275], [5.762, 9.239, 5.532], [9.74, 8.806, 8.906], [1.911, 0.592, 14.555], [7.717, 3.036, 17.555], [1.8, 1.766, 11.87], [3.753, 9.236, 21.275], [0.251, 5.355, 22.755], [2.0, 1.4, 22.378], [3.631, 7.954, 16.724], [7.248, 3.992, 21.285], [5.498, 5.423, 18.759], [2.001, 6.652, 22.383], [8.991, 5.402, 20.803], [7.253, 7.8, 22.81], [8.989, 0.152, 20.792], [0.251, 7.798, 22.806], [3.716, 9.352, 19.195], [0.25, 3.989, 21.28], [7.36, 9.36, 19.038], [5.872, 1.198, 11.247], [3.77, 1.349, 19.04], [5.504, 8.122, 20.994], [2.031, 9.124, 17.146], [2.0, 5.401, 20.8], [2.104, 4.176, 17.229], [0.354, 8.009, 16.505], [7.248, 2.547, 22.808], [7.25, 9.238, 21.275], [8.997, 2.876, 20.991], [9.198, 5.832, 18.686], [9.0, 8.122, 20.991], [0.249, 9.237, 21.276], [7.245, 0.105, 22.749], [1.821, 1.483, 17.393], [7.162, 8.138, 17.238], [0.214, 9.811, 19.23], [8.996, 1.401, 22.377], [5.499, 2.875, 20.994], [2.106, -0.033, 18.722], [5.502, 5.404, 20.801], [9.434, 1.981, 17.821], [4.75, 0.984, 16.831], [3.488, 2.65, 17.514], [3.48, 2.745, 15.426], [3.752, 0.102, 22.748], [2.002, 2.872, 20.988], [0.251, 2.545, 22.8], [8.934, 0.162, 18.559], [5.498, 0.152, 20.79], [3.751, 7.797, 22.805], [5.307, 8.829, 17.38], [2.001, 8.122, 20.991], [7.449, 10.063, 16.471], [5.502, 6.651, 22.388], [7.042, 1.381, 18.585], [3.982, 0.644, 15.003], [5.498, 1.398, 22.378], [4.811, 3.875, 11.947], [3.862, 4.091, 19.092], [0.242, 0.104, 22.748], [5.408, 0.106, 18.608], [10.334, 8.826, 14.455], [1.951, 5.606, 18.632], [7.098, 6.672, 18.646], [4.277, 6.257, 15.406], [8.835, 4.68, 17.134], [7.247, 5.355, 22.765], [8.999, 6.652, 22.387], [3.747, 2.544, 22.807], [3.751, 3.989, 21.282], [1.998, 0.15, 20.795], [3.677, 0.705, 12.844], [3.75, 5.354, 22.757], [0.24, 4.513, 19.2], [3.704, 7.478, 13.827], [8.709, 8.963, 12.453], [0.101, 6.389, 15.025], [4.175, 2.033, 11.057], [6.819, 6.707, 15.765], [0.516, 3.28, 14.928], [9.043, 7.438, 17.078], [7.437, 4.087, 11.955], [8.806, 5.901, 15.693], [3.798, 9.078, 15.021], [0.428, 7.011, 12.975], [6.289, 0.506, 9.576], [7.146, 4.128, 19.185], [3.891, 6.592, 18.363], [2.059, 4.794, 15.16], [5.754, 4.504, 16.843], [5.49, -0.075, 12.629], [0.141, 1.524, 15.891]]}, "run_times": ["melt and quench of 2 cells with the learned potential PET-MAD, 64 runs (162 atoms): 2,129 to 5,358 s each on 4 vCPUs (AMD EPYC, Intel Xeon).", "r²SCAN relaxation, 128 runs (162 atoms): 332 to 5,263 s each on 16 vCPUs (AMD EPYC, Intel Xeon).", "HSE06 single point, 4 runs (162 atoms): 456 to 1,578 s each on 16 vCPUs (AMD EPYC, Intel Xeon)."]}